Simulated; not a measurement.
{"formula": "Ca4Rh7Sb6", "space_group": "Im-3m", "property": "Bader charges", "method": {"name": "r²SCAN, with Bader's analysis of the density", "program": "our DFT code", "known_error": "In our tests on over 100 crystals, our DFT code's and VASP's mean charges of an element differed by 0.01 e in the median, and by about 0.3 e at most, in perchlorates, where our DFT code's match a calculation with all the electrons."}, "notes": ["Sites are numbered by element in the order of the structure's list, and are given only where an element's atoms differ by 0.05 e or more.", "A Bader charge is not an oxidation state: in a salt it's usually smaller, and in an alloy it also counts how the atoms share the space.", "Our own script averages the atoms' charges, and gives any maximum of the density on a bond between two like atoms of a non-metal or metalloid to those atoms.", "Electrons between the atoms, as in an electride, count as an atom's unless the density has a maximum there.", "The values leave out spin–orbit coupling."], "values": {"mean_charges_e": {"Ca": 1.38, "Rh": -0.68, "Sb": -0.12}, "charges_of_unlike_sites_e": {"Rh1": -0.54, "Rh2": -0.7}, "mean_basin_volumes_Å3": {"Ca": 12.5, "Rh": 20.4, "Sb": 23.7}}, "structure": {"cell": {"a": 8.745}, "sites": [["Ca", "8c", 0.25, 0.25, 0.25], ["Rh", "2a", 0, 0, 0], ["Rh", "12d", 0.25, 0, 0.5], ["Sb", "12e", 0.32, 0, 0]], "relaxed_in": "r²SCAN", "starting_structure": "a calculated one from the Alexandria database"}, "ground_state": {"method": "r²SCAN", "program": "our DFT code", "energy_above_hull_meV_per_atom": 0, "magnetic_order": "none"}, "run_times": {"this_property": ["Our DFT code, r²SCAN single point with Bader charges (17 atoms, 7×7×7 k-mesh): 33 s on 4 vCPUs (AMD EPYC)."]}}